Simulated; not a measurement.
{"formula": "Ba4TiAs4", "space_group": "P4_2/nmc", "property": "refractive index and optical absorption", "method": {"name": "r²SCAN+rVV10 by independent particles, moved to HSE06's gap, without excitons, local fields, phonons or spin–orbit coupling", "program": "dft", "known_error": "In our tests on 54 crystals with direct gaps over 1.2 eV, it missed the refractive index measured below the gap by 3% on average, while Abbe numbers were about a quarter too high, and absorption near the edge was often only half the measured."}, "notes": ["The onsets share the error of HSE06's gap. In our tests on 150 semiconductors to which it gave 1 to 4 eV, HSE06 missed the measured gap by 0.3 eV on average, and was up to about 1 eV too narrow in ionic ones.", "Coordinates of k are in the reciprocal axes of the conventional cell."], "caution": "Some of these results are doubtful; see the notes after them.", "values": {"refractive_index_at_long_wavelengths": 2.95, "electronic_permittivity": 8.69, "refractive_index_at_589_nm": 3.8, "refractive_index_at_589_nm_by_polarisation": {"across c": 3.64, "along c": 4.12}, "birefringence_at_long_wavelengths": 0.101, "birefringence_at_589_nm": 0.485, "abbe_number": null, "onset_of_direct_absorption_at_1_per_μm_eV": 1.35, "onset_above_band_gap_eV": 0.12, "onset_of_direct_absorption_at_10_per_μm_eV": 1.77, "direct_absorption_at_589_nm_per_μm": 19, "efficiency_of_an_ideal_solar_cell_0.5_μm_thick_by_direct_absorption_percent": 29.2}, "structure": {"origin_choice": 2, "cell": {"a": 9.369, "c": 6.943}, "sites": [["Ba", "8g", 0.25, 0.0242, 0.5767], ["Ti", "2a", 0.75, 0.25, 0.75], ["As", "8g", 0.25, 0.5293, 0.0527]], "relaxed_in": "r²SCAN+rVV10", "starting_structure": "a calculated one from the Alexandria database"}, "ground_state": {"method": "r²SCAN+rVV10", "program": "dft", "energy_above_hull_meV_per_atom": 23, "magnetic_order": "none"}, "notes_on_the_results": {"notes": ["Every transition is moved up by 0.33 eV, which makes the least direct gap 1.29 eV, as in HSE06. The band gap in HSE06 is 1.23 eV, and without phonons nothing is absorbed between the two.", "The transition across r²SCAN+rVV10's least direct gap, at a point near k = (0, 0, 0.09), is weak: its Kane energy 2|p|²/m is 0.42 eV, as a mean over polarisations (0.63 across c and 0.00 along c). That is summed over the 2 transitions within about 0.03 eV of the lowest. The first transition at that point whose mean Kane energy is 1 eV or more lies 0.26 eV higher.", "Some polarisation reaches 1 per μm at 1.32 eV, and at 1.72 eV all of them do, a spread of 0.40 eV. By axis, it is first reached at 1.32 eV across c and 1.72 eV along c.", "Up to 8 eV, the mean ε₂, smoothed by 0.1 eV, has peaks of 9.1 at 2.3 eV and 7.9 at 5.0 eV.", "Light of 589 nm lies above the direct gap, so the index there is the real part of a complex one, which we haven't tested and which can change fast with the wavelength. The mean index doesn't rise from 656 nm to 486, where it is 3.58 and 2.93, so it has no Abbe number.", "Sunlight (AM1.5G) offers 38.4 mA/cm² above the band gap of 1.23 eV, of which a film 500 nm thick on a mirror, with no reflection at its front, absorbs 33.9 by direct transitions. With only the radiative loss of a perfect absorber with that gap, a film's efficiency would be 29.2%.", "Spin–orbit coupling, which is left out, narrows the band gap by 0.09 eV, and may move the onsets by as much.", "The remaining notes are on the crystal's structure and ground state.", "The crystal lies 23 meV per atom above another structure of this formula, a measured one (COD 1536175) in space group P-43n.", "At its size, the gap in r²SCAN+rVV10 is typically 20 to 40% too narrow, by our tests, and can be under half the real one."]}, "run_times": {"this_property": ["HSE06 single point with band energies (18 atoms, 36 k-points, bands at 6 k-points): 29 s on 32 vCPUs (AMD EPYC).", "r²SCAN+rVV10 single point with independent-particle optics (18 atoms, 54 k-points, 267 bands, k·p interpolation between the k-points): 2.7 min on 4 vCPUs (AMD EPYC).", "r²SCAN+rVV10 single point with independent-particle optics (18 atoms, 54 k-points, 1 k-point for the optics, 80 empty bands): 70 s on 4 vCPUs (AMD EPYC).", "Together these used 31 vCPU-minutes."]}}